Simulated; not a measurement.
{"formula": "Li2TiGeO5", "space_group": "P4/nmm", "property": "the electronic and static permittivities, Born charges and optical vibrations at Γ", "method": {"name": "the dielectric response, starting from the crystal as relaxed in LDA", "program": "our DFT code", "run_in": "LDA", "as_run": ["Our DFT code calculated the response to a field and the vibrations at Γ by perturbation theory in LDA, for the relaxed crystal."], "by_quantity": ["birefringence: LDA, of the electrons alone, at long wavelengths; in size", "refractive index: LDA, of the electrons alone, at long wavelengths"], "in_general": "Perturbation theory gives the electronic permittivity and, except in most magnets, the Born charges. Where it can't take the ground state's functional, another stands in. Harmonic vibrations give the ions' part. Against measurements, r²SCAN's electronic permittivity was typically 5% off (HSE06's 2%), at worst 31% high or 66% low, and the top frequency 3%. Across 120 crystals, r²SCAN's static permittivity was typically 4% off below 20, and 21% above. Our DFT code gives the electrons' response and force constants. A repeat uses VASP. Our own scripts take slopes where runs give only forces or Berry phases, impose symmetry and sum rules, find the modes, and apply Gonze and Lee's formulas."}, "notes": ["Our DFT code calculated the response to a field and the vibrations at Γ by perturbation theory in LDA, for the relaxed crystal."], "caution": "Some of these results are doubtful; see the notes after them.", "structure": {"origin_choice": 2, "cell": {"a": 6.572, "c": 4.27}, "sites": [["Li", "4d", 0, 0, 0], ["Ti", "2c", 0.25, 0.25, 0.384], ["Ge", "2b", 0.75, 0.25, 0.5], ["O", "2c", 0.25, 0.25, 0.782], ["O", "8i", 0.25, 0.5356, 0.2603]], "relaxed_in": "LDA", "starting_structure": "a calculated one from the Materials Project"}, "values": {"electronic_permittivity": 3.85, "static_permittivity": null, "refractive_index": 1.961, "birefringence": 0.068, "lowest_optical_vibration_at_Γ_in_cm⁻¹": -72, "highest_vibration_at_Γ_without_the_longitudinal_shift_in_cm⁻¹": 861, "highest_vibration_at_Γ_with_the_longitudinal_shift_in_cm⁻¹": 919}, "notes_on_the_results": {"notes": ["Electronic permittivity ε∞, with the ions held: 3.93 in the plane of a and b and 3.67 along c, with a mean of 3.85. Well below the gap and above the vibrations, the mean gives a refractive index of 1.961, and the birefringence is 0.068, with the lower index for a field along c.", "Born charges in e, as means over directions: Li +1.12 (principal values +0.95, +1.09 and +1.33), Ti +4.34 (principal values +3.71, +4.65 and +4.65), Ge +3.50 (principal values +2.43, +4.03 and +4.03), O1 −1.81 (principal values −3.25, −1.09 and −1.09), O2 −2.07 (principal values −3.37, −1.46 and −1.37).", "The static permittivity is too unsure to count as a result. A vibration at Γ is imaginary, at 72i cm⁻¹, so in LDA the crystal would distort, unless zero-point motion or heat holds it. The ions' response holds only at a minimum. Moving the atoms along the vibration at 72i cm⁻¹ would lower the space group to Aem2 or Pmn2_1, or further, depending on how its components are combined. From the electrons and the real vibrations alone, the static permittivity would be 11.4 in the plane of a and b and 9.67 along c, with a mean of 10.8.", "Optical vibrations at Γ, without the longitudinal shift, run from 72i to 861 cm⁻¹, and number 51. The lowest one's kinetic energy is 60% Li and 38% O, and the highest one's 89% O. With the field that a long polar wave brings, the highest frequency in any direction is 919 cm⁻¹, and that vibration's kinetic energy is 76% O and 17% Ti.", "By site, the lowest vibration's kinetic energy is 60% Li and 35% O1."], "on_the_method": {"caveats": ["The static permittivity is too unsure to count as a result. A vibration at Γ is imaginary, at 72i cm⁻¹, so in LDA the crystal would distort, unless zero-point motion or heat holds it."]}}, "run_times": {"this_calculation": ["Our DFT code, LDA DFPT Γ-point phonons, permittivity and Born charges with their ground state (18 atoms, 48 k-points, further k-points of its own for the field's response): 19 s on 16 vCPUs (Intel Xeon)."]}}